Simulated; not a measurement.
{"formula": "Li3AlN2", "space_group": "Ia-3", "property": "self-trapping of a carrier as a small polaron", "of": {"carrier": "electron"}, "method": {"name": "r²SCAN supercell at one k-point, searched from several distortions in PBEsol, with the carrier's self-interaction avoided by taking its energy from an orbital of the distorted, neutral cell and its forces from a run with a twentieth of it", "program": "VASP 6.6.1, with our DFT code for the permittivities", "known_error": "In 34 cases in oxides and halides, of which only three were free holes, it agreed with measurement on whether a carrier traps itself."}, "notes": ["A starting distortion around a single atom was calculated for Li, and for no other element.", "The remaining notes are on the crystal's structure and ground state.", "The gap in r²SCAN is typically 20 to 30% too narrow, by our tests."], "values": {"trapping_energy_eV": 0.0}, "structure": {"cell": {"a": 9.425}, "sites": [["Li", "48e", 0.1112, 0.1515, 0.3757], ["Al", "16c", 0.1154, 0.1154, 0.1154], ["N", "8a", 0, 0, 0], ["N", "24d", 0.217, 0, 0.25]], "relaxed_in": "r²SCAN", "starting_structure": "a measured one from the Crystallography Open Database"}, "ground_state": {"method": "r²SCAN", "program": "our DFT code", "energy_above_hull_meV_per_atom": 0, "magnetic_order": "none"}, "notes_on_the_results": {"notes": ["The supercell has 96 atoms, and its images lie 9.4 Å apart. In that cell, at one mean-value k-point, away from Γ, VASP relaxed two starting distortions with PBEsol, in which none bound the electron, and then the likeliest of them with r²SCAN. In r²SCAN, at that k-point, the undistorted cell's lowest empty orbital is 59% on Li, 32% on N and 10% on Al, counting only what lies within spheres about the atoms, which would miss much of it if it is s-like.", "No self-trapped electron was found. From the likeliest starting structure it spread too far to count as localised in both functionals, even when the forces that it exerts on the atoms were artificially increased. So the trapping energy is given as 0. A large polaron, wider than the cell, isn't ruled out."]}, "run_times": {"this_property": ["Our DFT code, r²SCAN single point (48 atoms, 3×3×3 k-mesh): 11 s on 4 vCPUs (Intel Xeon Platinum 8488C).", "Our DFT code, r²SCAN DFPT Γ-point phonons, permittivity and Born charges with their ground state (48 atoms, 3×3×3 k-mesh, further k-points of its own for the field's response): 2.5 min on 4 vCPUs (Intel Xeon 6975P-C)."]}}